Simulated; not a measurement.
{"property": "migration barrier of a dopant or an impurity", "host": "BN", "host_structure": "zinc-blende", "guest": "H", "defect": "interstitial H", "charge": -1, "unpaired_electrons": 0, "choice_of_charge": "A rough first look in r²SCAN tried the charges +1 and −1. This one was taken as the lowest of those over part of the gap. It needn't be the stable one at a given Fermi level.", "definition": "The highest point of the lowest path that was found on which the guest can travel without end in at least one direction, counted from the defect's lowest form (a form is a relaxed local minimum), at a fixed charge and spin. As for diffusion in equilibrium, the path needn't pass through that form, though a guest that starts there has to get out of it first. The guest may take a host atom's site while that atom stays beside it (within 3.3 Å for the lowest form, unless the path has a lower one, and about 4.7 Å on the way, or 0.3 Å more in the larger cell). It leaves out the energy to form the defect, and any trapping at others.", "method": "Plane-wave PAW DFT in our DFT code, on the host's r²SCAN lattice, with the supercell fixed and all atoms free. Forms were relaxed from many starts and joined by climbing-image elastic bands, in r²SCAN at 420 eV, in 128 sites with one mean-value k-point. The search then went on from its low forms and hops in 432 sites with the Γ point. In all it took 65 relaxations and 78 bands in r²SCAN. r²SCAN's barrier is from single points on the deciding structures, at 520 eV with one mean-value k-point. HSE06's adds to each of those the change from r²SCAN to HSE06 in the 128-site cell, where both relaxed the forms and the bands. HSE06 had no search of its own. The barrier has no spin polarisation. Single points at 420 eV, with the searches' k-points, then tested the lowest form and the highest saddle against r²SCAN's triplet and, if that lay under 2.5 eV above, against a start with opposite spins. Warnings about magnetism can come from those. A charged cell has a uniform background, and no correction, which would nearly cancel in a barrier. There is no zero-point, thermal, spin–orbit or added dispersion term.", "known_errors": "Against measured barriers of interstitials, r²SCAN missed 13 in covalent semiconductors, mostly silicon, by 0.11 eV on average (at worst 0.75 too low); 5 of H, Li and He in TiO₂, SnO₂ and In₂O₃ by 0.42 eV on average (at worst 1.15 too low); and 10 loosely measured ones, most in nitrides, by 0.43 eV on average (at worst 1.15 too low). HSE06 did about as well. None was of a halogen or in HfO₂, ZrO₂ or Al₂O₃, and a measured barrier can include trapping or be along a harder direction. The search can miss a lower form or path. A second one, with other random starts and twice the effort, moved 3 of 97 barriers by over 0.1 eV. VASP, on the same structures, came within 0.02 eV of 18 r²SCAN barriers of closed-shell defects in hosts with a gap, on average, and 0.11 at worst.", "migration_barrier_eV": {"r2SCAN": 1.38, "HSE06": 1.37}, "r2SCAN_barrier_is_for_travel": "in all three dimensions", "directions": {"about": "These are r²SCAN's as relaxed, and those by extent count from form A. Directions and planes are in the conventional cell, and stand for their equivalents, which together may span more dimensions than one path does. All but the lowest had a lighter search, and so are upper bounds.", "r2SCAN_barriers_by_extent_of_travel_eV": {"in all three dimensions": 1.36}}, "path": {"about": "Structures and energies here are r²SCAN's as relaxed, before the final single points, and energies count from form A. A letter stands for all of a form's copies by symmetry, and a hop may be taken either way. Up to five of the lowest forms are listed, with those on the path. Other atoms than those named may lie well off their sites.", "forms": {"A": {"r2SCAN_energy_eV": 0.0, "is": "H between the sites. Nearest to the guest are 1 B at 1.18 Å, 3 B at 1.57 Å and 6 N at 1.87 Å."}, "B": {"r2SCAN_energy_eV": 1.2, "is": "H 0.7 Å from a site of B. Nearest to the guest are 1 B at 1.09 Å and 1 N at 1.36 Å."}, "C": {"r2SCAN_energy_eV": 1.24, "is": "H 0.8 Å from a site of N. Nearest to the guest are 1 N at 1.01 Å and 1 B at 1.48 Å."}}, "hops": [{"hop": 1, "between": ["B", "A"], "largest_moves": "H by 1.5 Å", "r2SCAN_energies_along_it_eV": [1.2, 1.36, 0.91, 0.01, 0.0], "is_the_highest": true}], "a_sequence_of_hops_that_repeats": [1, 1], "at_the_highest_saddle": "Nearest to the guest are 1 B at 1.09 Å, 1 N at 1.55 Å, 1 B at 1.71 Å and 2 N at 1.89 Å."}, "r2SCAN_as_relaxed_by_sites_in_the_supercell_eV": {"128": 1.43, "432": 1.36, "128, for the larger cell's form and saddle": 1.43}, "structures": {"about": "The cells are the host's r²SCAN ones. The atoms are those within 4.5 Å of the guest, in Å from it, as r²SCAN relaxed them. The saddle needn't lie beside the lowest form.", "space_group": "F-43m (216)", "conventional_cell_ang": [[3.61, 0.0, 0.0], [0.0, 3.61, 0.0], [0.0, 0.0, 3.61]], "supercell_ang": [[0.0, 10.829, 10.829], [10.829, 0.0, 10.829], [10.829, 10.829, 0.0]], "lowest_form": ["H 0.00 0.00 0.00", "B -0.68 0.68 0.68", "B 0.92 -0.92 0.89", "B 0.92 0.89 -0.92", "B -0.89 -0.92 -0.92", "N 0.04 -0.05 1.87", "N 0.04 1.87 -0.05", "N -1.87 -0.05 -0.05", "N 1.87 -0.02 -0.02", "N 0.01 -1.87 -0.02", "N 0.01 -0.02 -1.87", "B 0.91 0.88 2.71", "B -0.88 -0.91 2.71", "B 0.91 2.71 0.88", "B -2.71 -0.91 0.88", "B -0.88 2.71 -0.91", "B -2.71 0.88 -0.91", "B 2.73 0.89 0.89", "B -0.89 -2.73 0.89", "B -0.89 0.89 -2.73", "B 2.73 -0.92 -0.92", "B 0.92 -2.73 -0.92", "B 0.92 -0.92 -2.73", "N 1.82 1.79 1.79", "N -1.79 -1.82 1.79", "N -1.79 1.79 -1.82", "N 1.82 -1.82 -1.82", "N 1.84 -1.84 1.79", "N 1.84 1.79 -1.84", "N -1.79 -1.84 -1.84", "N -1.83 1.83 1.83", "B -0.91 2.68 2.68", "B -2.68 0.91 2.68", "B -2.68 2.68 0.91", "B 2.72 -0.92 2.69", "B 0.92 -2.72 2.69", "B 2.72 2.69 -0.92", "B 0.92 2.69 -2.73", "B -2.69 -2.72 -0.92", "B -2.69 -0.92 -2.73", "B 2.73 -2.73 0.89", "B 2.73 0.89 -2.73", "B -0.89 -2.73 -2.73", "N 0.01 1.79 3.60", "N -1.79 -0.01 3.60", "N 0.01 3.60 1.79", "N -3.60 -0.01 1.79", "N -1.79 3.60 -0.01", "N -3.60 1.79 -0.01", "N 0.02 -1.83 3.60", "N 1.83 -0.02 3.61", "N 1.83 3.61 -0.02", "N 0.02 3.61 -1.83", "N -3.61 -1.83 -0.02", "N -3.61 -0.02 -1.83", "N 3.63 -0.02 1.79", "N 0.02 -3.63 1.79", "N 3.63 1.79 -0.02", "N -1.80 -3.63 -0.02", "N 0.02 1.79 -3.63", "N -1.80 -0.02 -3.63", "N 3.63 -1.83 -0.02", "N 1.83 -3.63 -0.02", "N 3.63 -0.02 -1.83", "N 0.01 -3.63 -1.83", "N 1.83 -0.02 -3.63", "N 0.01 -1.83 -3.63"], "highest_saddle": ["H 0.00 0.00 0.00", "B 0.13 -0.77 -0.77", "N -1.39 0.48 0.48", "B -0.28 1.19 1.19", "N 0.85 0.24 -1.67", "N 0.85 -1.67 0.24", "B 1.63 1.14 -0.66", "B 1.63 -0.66 1.14", "N 0.70 2.05 0.25", "N 0.70 0.25 2.05", "N -1.03 -1.53 -1.53", "B -2.04 1.19 -0.57", "B -2.04 -0.57 1.19", "N 2.54 0.25 0.25", "B -0.15 1.15 -2.45", "B -0.15 -2.45 1.15", "N -1.07 2.06 -1.53", "N -1.07 -1.53 2.06", "B -0.18 2.96 -0.64", "B -0.18 -0.64 2.96", "B 1.70 -0.65 -2.51", "B 1.70 -2.51 -0.65", "B -1.95 -0.62 -2.41", "B -1.95 -2.41 -0.62", "N -1.10 2.12 2.12", "N -2.89 0.27 -1.53", "N -2.89 -1.53 0.27", "N 2.58 -1.56 -1.56", "B -0.15 -2.44 -2.44", "N -1.06 0.26 -3.34", "N -1.06 -3.34 0.26", "B 1.61 2.95 1.16", "B 1.61 1.16 2.95", "B 3.45 -0.65 -0.65", "N 2.55 2.07 -1.55", "N 2.55 -1.55 2.07", "N -2.95 2.15 0.28", "N -2.95 0.28 2.15", "N 0.75 -1.55 -3.37", "N 0.75 -3.37 -1.55", "B -2.01 3.00 1.18", "B -2.01 1.18 3.00", "B 3.43 1.16 1.16", "N 2.53 2.06 2.06", "B -3.78 -0.63 -0.63", "N 0.74 2.07 -3.35", "N 0.74 -3.35 2.07", "N -1.08 3.88 0.27", "N -1.08 0.27 3.88", "B -3.81 1.19 1.19", "B 1.64 2.97 -2.44", "B 1.64 -2.44 2.97", "B -0.19 2.99 2.99", "N 0.73 3.87 -1.54", "N 0.73 -1.54 3.87", "N 2.58 0.26 -3.38", "N 2.58 -3.39 0.26", "B -0.16 -0.64 -4.25", "B -0.16 -4.25 -0.64", "B -1.97 2.96 -2.43", "B -1.97 -2.43 2.96", "B 3.45 1.17 -2.45", "B 3.45 -2.45 1.17", "N 0.72 3.87 2.07", "N 0.72 2.07 3.87"]}, "warnings_in_any_run_including_those_set_aside": {"cutoff_below_recommended": "The cutoff of 420 eV is below the recommended 500 eV.", "neb_end_point": "The last end point is at least 1.136 eV higher than another geometry on the same side of the energy maximum, so the barrier from this end point is underestimated.", "lost_moment": "An atom or the cell lost its initial magnetic moment."}, "run_times": ["a first look at one charge, with several r²SCAN relaxations side by side, in our DFT code (129 atoms): 83 s on 16 vCPUs (AMD EPYC).", "a stretch of the search, which is many r²SCAN relaxations and elastic bands, in our DFT code, 2 runs (129 to 433 atoms): 4,275 to 4,397 s each on 16 vCPUs (AMD EPYC).", "r²SCAN single point, in our DFT code, 2 runs (129 atoms): 12 to 19 s each on 16 vCPUs (AMD EPYC).", "r²SCAN single point, at the higher cutoff and on the finer mesh, in our DFT code, 2 runs (433 atoms): 58 to 61 s each on 16 vCPUs (AMD EPYC).", "relaxations in r²SCAN and then in HSE06, in our DFT code (129 atoms): 56 s on 16 vCPUs (AMD EPYC).", "elastic bands in r²SCAN and then in HSE06, with their ends' relaxations, in our DFT code (129 atoms): 221 s on 16 vCPUs (AMD EPYC).", "HSE06 single point, in our DFT code (129 atoms): 34 s on 16 vCPUs (AMD EPYC).", "r²SCAN single points that test a closed shell against spin-polarised states, in our DFT code, 3 runs (129 to 433 atoms): 35 to 177 s each on 16 vCPUs (AMD EPYC)."]}